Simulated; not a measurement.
{"formula": "Sc6Ni5Pd", "space_group": "Cmmm", "property": "plasma frequency and Fermi velocity", "method": {"name": "r²SCAN", "program": "The DFT code and BoltzTraP2 26.3.1", "known_error": "In our tests on 28 metals, its plasma frequencies missed the measured ones by 13% in the median and were mostly too high, most of all in the magnets Fe and FeSn, at 1.7 and 2.6 times the measured."}, "notes": ["BoltzTraP2 interpolated the bands from 9255 irreducible k-points. The sums over the Fermi surface are at 300 K, without spin–orbit coupling. The plasma frequency is Drude's, unscreened. All electrons are taken to have one mean free path λ, which isn't calculated. Correlations that make electrons heavier are left out."], "structure": {"cell": {"a": 4.479, "b": 13.436, "c": 6.375}, "sites": [["Sc", "4k", 0, 0, 0.2434], ["Sc", "8n", 0, 0.3302, 0.2468], ["Ni", "2b", 0.5, 0, 0], ["Ni", "4i", 0, 0.1644, 0], ["Ni", "4j", 0, 0.1676, 0.5], ["Pd", "2c", 0.5, 0, 0.5]], "relaxed_in": "r²SCAN", "starting_structure": "a calculated one from the Alexandria database"}, "values": {"plasma_frequency_eV": 6.0, "rms_fermi_velocity_1e5_m_per_s": 5.86, "resistivity_times_mean_free_path_1e-16_ohm_m2": 8.17, "lowest_plasma_frequency_eV": 5.9, "highest_plasma_frequency_eV": 6.1, "resistivity_times_mean_free_path_along_best_axis_1e-16_ohm_m2": 7.9, "resistivity_times_mean_free_path_along_worst_axis_1e-16_ohm_m2": 8.48}, "ground_state": {"method": "r²SCAN", "program": "dft", "energy_above_hull_meV_per_atom": 7, "magnetic_order": "none"}, "notes_on_the_results": {"notes": ["The plasma frequency is 6.10 eV along a, 5.99 along c and 5.90 along b, with a root mean square of 6.00. On their own k-mesh, these sums have 0.64 states per eV and atom at the Fermi level.", "The resistivity times λ is 7.90 × 10⁻¹⁶ Ω m² along a, 8.16 along c and 8.48 along b, with a harmonic mean of 8.17."]}, "run_times": {"this_property": ["r²SCAN single point with band energies, 24 runs (12 atoms, 216 k-points): from 11 s (bands at 83 k-points) to 37 s (bands at 926 k-points) on 16 vCPUs (AMD EPYC), summing to 11 min.", "BoltzTraP2, band interpolation and Boltzmann transport, 4 runs (12 atoms, 7 bands): from 8 s (83 irreducible k-points) to 17 s (1,222 irreducible k-points) on 4 vCPUs (AMD EPYC), summing to 41 s.", "BoltzTraP2, band interpolation and Boltzmann transport, 2 runs (12 atoms, 7 bands): 39 s (3,381 irreducible k-points) and 5.2 min (9,255 irreducible k-points) on 32 vCPUs (AMD EPYC).", "Together these used 6.0 vCPU-hours."]}}